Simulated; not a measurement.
{"formula": "Sn3AsS2", "space_group": "I4/mmm", "property": "relaxed structure and formation energy", "method": {"name": "r²SCAN", "program": "dft", "known_error": "On compounds other than oxides and halides in our tests, it missed measured formation enthalpies by 0.06 eV per atom and volumes by 1.6% on average. Its competing phases and elements may have used any of our builds. Put on one zero, their energies agreed within 0.13 meV per atom in nine of ten, but about one magnetic run in fifty ended in another state."}, "notes": ["A learned potential took the relaxation's first steps, and DFT finished it. No distortion of lower symmetry was looked for, except any that an order of spins or orbitals brings, so the crystal may be unstable against one.", "The values with spin–orbit coupling rest on a further run, with no atom moved. All the others leave it out.", "The hull is built from a list of measured and predicted phases of these elements, in the same method. Most of those were relaxed by a learned potential and then loosely by DFT, which in a few left the potential's cell as it was.", "The states at the Fermi level are averaged over about 0.1 eV.", "A label such as Sn1 counts that element's sites, in the structure's order.", "Our list of phases has no other structure of this formula, so none was compared."], "structure": {"cell": {"a": 4.061, "c": 17.741}, "sites": [["Sn", "2a", 0, 0, 0], ["Sn", "4e", 0, 0, 0.3372], ["As", "2b", 0, 0, 0.5], ["S", "4e", 0, 0, 0.1578]], "relaxed_in": "r²SCAN", "before_relaxation": {"source": "a calculated one from the Alexandria database", "space_group": "I4/mmm", "cell": {"a": 4.082, "c": 17.725}, "sites": [["Sn", "2a", 0, 0, 0], ["Sn", "4e", 0, 0, 0.3352], ["As", "2b", 0, 0, 0.5], ["S", "4e", 0, 0, 0.1647]]}}, "values": {"formation_energy_eV_per_atom": -0.266, "energy_above_hull_meV_per_atom": 85, "cohesive_energy_eV_per_atom": 3.36, "band_gap_eV": 0.0, "states_at_fermi_level_per_eV_per_atom": 0.17, "unenhanced_sommerfeld_coefficient_mJ_per_K2_per_mol_of_atoms": 0.41, "density_g_per_cm3": 5.62, "volume_Å3_per_atom": 24.39, "magnetic_order": "none", "formation_energy_with_spin_orbit_eV_per_atom": -0.256, "band_gap_with_spin_orbit_eV": 0.0, "states_at_fermi_level_with_spin_orbit_per_eV_per_atom": 0.18, "dimensions_of_bonding": 3, "is_polar": false, "nearest_neighbours_Å": {"Sn–S": 2.8, "Sn–As": 2.87}, "neighbours": {"Sn1": "2 S at 2.80 Å and 4 As at 2.87 Å [SnS₂As₄ octahedron]", "Sn2": "5 S (4 at 2.87 and 1 at 3.18 Å) and 1 As at 2.89 Å", "As": "6 Sn (4 at 2.87 and 2 at 2.89 Å)", "S": "6 Sn (1 at 2.80, 4 at 2.87 and 1 at 3.18 Å)"}, "lowest_mixture_of_other_formulas": [{"formula": "SnS", "space_group": "Pnma", "share_of_atoms": 0.667, "formation_energy_eV_per_atom": -0.488, "structure_is_from": "the Materials Project"}, {"formula": "SnAs", "space_group": "C2/m", "share_of_atoms": 0.333, "formation_energy_eV_per_atom": -0.077, "structure_is_by_analogy": true}], "energy_above_that_mixture_meV_per_atom": 85}, "notes_on_the_results": {"notes": ["Through its 4 As and 2 S, Sn1 shares edges with 12 Sn, and corners with 6 Sn (Sn–As/S–Sn 180°). Through its 1 As and 5 S, Sn2 shares edges with 12 Sn, and corners with 6 Sn (Sn–S/As–Sn 176 to 180°).", "The formation energy is relative to grey Sn, black As (not its usual form) and orthorhombic S₈.", "No moments survive from a start with parallel spins."]}, "run_times": {"relaxation_and_ground_state": ["The learned potential PET-MAD, first guess at the structure, which DFT may not use (6 atoms): 12 s on 4 vCPUs (AMD EPYC).", "r²SCAN single point, 3 runs (6 atoms): from 6 s (243 k-points, light settings) to 9 s (243 k-points, spin-polarised, light settings) on 4 vCPUs (AMD EPYC), summing to 22 s.", "r²SCAN relaxation (6 atoms, 243 k-points, 7 steps): 17 s on 4 vCPUs (AMD EPYC).", "r²SCAN relaxation (6 atoms, 576 k-points, 6 steps): 8 s on 16 vCPUs (AMD EPYC).", "r²SCAN single point with band energies (6 atoms, 400 k-points, bands at 157 k-points): 18 s on 4 vCPUs (AMD EPYC).", "r²SCAN single point with density of states (6 atoms, 147 k-points, 1,176-point k-mesh for the density of states): 14 s on 4 vCPUs (AMD EPYC).", "r²SCAN+SOC single point with density of states (6 atoms, 147 k-points, 1,176-point k-mesh for the density of states): 12 s on 16 vCPUs (AMD EPYC).", "Together these used 11 vCPU-minutes."]}}